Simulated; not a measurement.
{"formula": "Zr2CoH5", "space_group": "P4/ncc", "property": "surface energy and work function", "of": {"face": "(2 1 1)", "termination": "H, with H at 0.25 Å and H at 0.44 Å beneath it as cut"}, "method": {"name": "r²SCAN on a slab", "program": "dft", "known_error": "In our r²SCAN tests on four faces of Fe and Ni, work functions were 0.25 to 1.0 eV too low, and Fe's mean surface energy matched measurement; other magnets' are untested."}, "notes": ["The slab was started in the crystal's magnetic order, and no other was tried at the face.", "The surface stress is rough: in our test on one face of a metal, it went from 0.8 to 1.9 N/m with the mesh and the thickness.", "The moments are sizes, for each element's outermost atoms, however deep those lie. Each is within a sphere whose radius is about 0.4 of its atom's shortest bond, so a change in that bond at the face changes the value by that alone.", "The cut isn't flat, but goes round some atoms.", "The slab is bare and stoichiometric. A learned potential (PET-OMat) chose its cut and starting positions, from which r²SCAN relaxed it. A reconstruction may have been missed, and no other thickness was tried.", "The remaining notes are on the crystal's structure and ground state.", "r²SCAN can give a metal moments that are too large, or that the real one lacks, and can choose the wrong order."], "caution": "Some of these results are doubtful; see the notes after them.", "values": {"surface_energy_J_per_m2": 1.41, "work_function_eV": 3.68, "tensile_surface_stress_averaged_over_directions_N_per_m": 2.2, "outer_atoms_move_out_from_slab_middle_A": {"H": -0.3}, "moment_within_spheres_of_topmost_atoms_μB": {"Co": 1.31}, "their_moment_within_spheres_in_the_crystal_μB": {"Co": 1.06}}, "structure": {"origin_choice": 2, "cell": {"a": 6.859, "c": 5.701}, "sites": [["Zr", "8f", 0.0885, 0.9115, 0.25], ["Co", "4c", 0.25, 0.25, 0.014], ["H", "4b", 0.75, 0.25, 0], ["H", "16g", 0.0347, 0.1641, 0.0699]], "relaxed_in": "r²SCAN", "starting_structure": "a measured one, of the deuterated compound, from the Crystallography Open Database", "slab": {"atoms": 128, "thickness_A": 10.8, "surface_cell": {"a": 8.92, "b": 11.25, "gamma": 81.7}}}, "ground_state": {"method": "r²SCAN", "program": "dft", "energy_above_hull_meV_per_atom": 43, "magnetic_order": "ferromagnetic"}, "notes_on_the_results": {"notes": ["Relaxing moves H atoms by up to 1.5 Å, so the values are of a face that has rearranged, and may no longer end as it was cut.", "The cut breaks 26.2 Zr–Zr (3.13 to 3.64 Å), 20.1 Zr–H (2.05 to 2.16 Å), 16.1 Zr–Co (2.90 to 2.98 Å) and 4.0 Co–H (1.62 Å) bonds per nm², besides 8.1 H–H (2.08 Å) contacts, for the two new faces together.", "Another cut of this face gives 1.46 J/m²."]}, "run_times": {"this_property": ["The learned potential PET-OMat, first guess at the structure, which DFT may not use (32 atoms): 8 s on 4 vCPUs (Intel Xeon).", "The learned potential PET-OMat, screening and relaxations of candidate slabs, 4 runs: from 78 s (at most 96 atoms, 1 face) to 9.8 min (at most 200 atoms, 9 faces) on 16 vCPUs, summing to 16 min.", "r²SCAN relaxation in a fixed cell, 5 runs (spin-polarised, cell with vacuum): from 63 s (64 atoms, 36 k-points, 5 steps) to 9.5 min (128 atoms, 20 k-points, 15 steps) on 16 vCPUs, summing to 19 min.", "r²SCAN single point, 8 runs (spin-polarised): from 74 s (32 atoms, 768 k-points) to 6.0 min (64 atoms, 64 k-points, cell with vacuum) on 16 vCPUs, summing to 27 min.", "Together these used 16 vCPU-hours.", "These runs were for 5 cuts of its faces together."]}}